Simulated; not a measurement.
{"formula": "Ag2GeS3", "space_group": "Cmc2_1", "property": "point defect", "of": {"defect": "S on Ge's site"}, "method": {"name": "r²SCAN supercell at one k-point, searched from several starting structures in PBEsol, corrected for its size, and set against HSE06's band edges", "program": "VASP 6.6.1, with our DFT code for the band edges and the permittivity, and pydefect 0.10.1 for the correction", "known_error": "This sort of defect wasn't checked systematically, but donors' levels deeper than 0.1 eV were 0.4 eV from measured ones on average, and anion vacancies' 0.6 eV; formation energies were 0.5 eV off for Schottky and Frenkel pairs, nearly all in halides, and a like calculation of neutral oxygen vacancies was 0.8 eV off."}, "notes": ["Charges from +2 to −2 were calculated, in a supercell of 48 atoms whose images lie 9.5 Å apart. There, at one mean-value k-point, away from Γ, VASP relaxed 17 defect structures with PBEsol, and then, with r²SCAN, the best at each charge that the defect held. A relaxation stops, often at its first step in the second functional, once it is predicted to gain under 4 meV more in the first or 8 meV in the second, and that gain is counted. One that runs out of steps may have up to 50 meV left. The size correction (after Kumagai and Oba) uses a static permittivity of 9.7 to 11.6 by axis.", "The remaining notes are on the crystal's structure and ground state.", "r²SCAN puts Cu's and Ag's filled d levels too high, so such a compound's gap is typically 0.6 to 1.1 eV too narrow, and can close."], "caution": "Some of these results are doubtful; see the notes after them.", "values": {"host_band_gap_eV": 1.64, "stable_charges": [0, -1, -2], "further_charges_may_be_stable": true, "transition_levels": [{"charges": "0/-1", "above_valence_band_eV": 1.06, "below_conduction_band_eV": 0.57}, {"charges": "-1/-2", "above_valence_band_eV": 1.58, "below_conduction_band_eV": 0.06}], "formation_energy_with_fermi_level_at_valence_band_top_eV": {"+1": 1.32, "0": 1.15, "-1": 2.21, "-2": 3.79}, "formation_energy_with_fermi_level_in_mid_gap_eV": 1.15, "growth_for_these_energies": {"favours_the_defect": "most", "chemical_potentials_from_elements_at_0_K_eV": {"S": 0.0, "Ge": -1.21}, "in_equilibrium_with": ["elemental S", "solid Ag₁₀Ge₃S₁₁ (structure by analogy)"]}, "opposite_growth": {"chemical_potentials_from_elements_at_0_K_eV": {"S": -0.57, "Ge": -0.07}, "in_equilibrium_with": ["elemental Ag", "solid GeS₂ from the Materials Project"], "adds_to_formation_energy_eV": 1.71}, "unpaired_electrons": {"0": 0, "-1": 1, "-2": 0}, "capture_of_a_carrier": {"charge_before": -1, "captures": "hole", "zero_phonon_line_eV": 1.06, "relaxation_energy_eV": 0.21, "mean_phonon_energy_meV": 26, "huang_rhys_factor": 7.9, "classical_barrier_to_nonradiative_capture_eV": 0.86, "emission_peak_if_radiative_eV": 0.85, "emission_width_at_300_K_eV": 0.26}}, "structure": {"cell": {"a": 11.814, "b": 7.04, "c": 6.451}, "sites": [["Ag", "8b", 0.1549, 0.1475, 0], ["Ge", "4a", 0, 0.3407, 0.4713], ["S", "4a", 0, 0.3592, 0.8348], ["S", "8b", 0.1565, 0.1956, 0.3889]], "relaxed_in": "r²SCAN", "starting_structure": "a calculated one from the Materials Project"}, "ground_state": {"method": "r²SCAN", "program": "our DFT code", "energy_above_hull_meV_per_atom": 5, "magnetic_order": "none"}, "notes_on_the_results": {"notes": ["Aligned by the mean electrostatic potential, HSE06's valence-band top lies 0.50 eV below r²SCAN's, and its conduction-band bottom 0.21 eV above r²SCAN's, whose gap is 0.93 eV with the supercell's settings. Unless it is said below, a deep level stays put while those edges move, so its depth changes by that edge's shift.", "No positive state was found to be stable in the gap (though the crossing (+1/0) lies only 0.16 eV inside the valence band).", "At a charge of 0, it has 2 S at 2.01 Å, where Ge had 4 S at 2.18 to 2.35 Å, and lies 0.3 Å off the site. At a charge of −1, with one unpaired electron and 35% of the atoms' spin on one S, it has 2 S at 2.04 Å, where Ge had 4 S at 2.18 to 2.35 Å, and lies 0.5 Å off the site. At a charge of −2, it has 2 S at 2.09 Å, where Ge had 4 S at 2.18 to 2.35 Å, and lies 0.8 Å off the site.", "At a charge of −1 the defect can capture a hole from the valence-band top, which frees 1.06 eV. The atoms then move, by 4.2 amu^½ Å in mass-weighted distance, and give 0.21 eV to phonons, so the emission peaks at 0.85 eV. Of that relaxation, 0.07 eV is the correction for the cell's size, mostly for the ions' polarisation beyond it. The motion and its forces are only those within the cell. By the forces that set off that motion, the phonons' mean energy is 26 meV, and so the Huang–Rhys factor is 7.9. That makes the band 0.18 eV wide at half its height in the cold, and 0.26 eV at 300 K. The two states' parabolas cross 0.86 eV up, which is the classical barrier to capture without light. Any error in HSE06's gap passes into these energies. Stiff modes rule the phonons' mean energy, so the Huang–Rhys factor is a lower bound. In our tests in GaN, this method's emission peaks were 0.15 to 0.9 eV too low.", "That near the conduction-band bottom, and at so high a charge, (−1/−2) may not lie in the gap at all, given the error of the correction for the cell's size.", "The charge +1 would be stable if its energy weren't taken to move with the valence-band top from r²SCAN to HSE06. In our runs HSE06 gave about two thirds of such defects a positive charge, so any level near that band may be wrong, and +1 may be stable.", "At a charge of +1, where it isn't stable, the last carriers may be the band's own, which only so small a cell holds near the defect. The level (−1/−2) lies inside r²SCAN's own conduction band, and would leave the gap if it moved with that edge to HSE06's. Only the nearest neighbours are listed, so longer bonds may be left out.", "The remaining notes are on the crystal's structure and ground state.", "The crystal lies 5 meV per atom above another structure of this formula, one from our own calculations in space group Cc."]}, "run_times": {"this_property": ["Our DFT code, r²SCAN single point (12 atoms, 36 k-points): 9 s on 4 vCPUs (AMD EPYC).", "Our DFT code, HSE06 single point with band energies (12 atoms, 64 k-points, bands at 1 k-point): 72 s on 16 vCPUs (AMD EPYC).", "Our DFT code, r²SCAN single point with band energies (12 atoms, 105 k-points, bands at 4 k-points): 18 s on 4 vCPUs (AMD EPYC).", "Our DFT code, r²SCAN DFPT Γ-point phonons, permittivity and Born charges with their ground state (12 atoms, 96 k-points, further k-points of its own for the field's response): 1.7 min on 16 vCPUs (AMD EPYC).", "pydefect, finite-size charge corrections, 15 runs: 2 to 3 s each on 4 vCPUs (Intel Xeon), summing to 31 s.", "Its runs, timed or not, include those on the perfect crystal, and any on an element, but not those behind its hull of competing phases."]}}